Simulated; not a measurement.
{"formula": "IrAsS", "space_group": "Pca2_1", "property": "Raman spectrum", "method": {"name": "harmonic modes at Γ, from force constants, Born charges and Raman tensors by perturbation theory in r²SCAN, with Placzek's formula for a powder's areas at 532 nm and 300 K, off resonance", "program": "The DFT code, with our own scripts for the modes, their symmetries and their areas", "known_error": "In our tests on 40 insulators, half of 110 measured Raman lines were met within 1.4%, and nine in ten within 7%; the line of largest area was the one that is measured strongest in 8 of 10 crystals (whose spectra we took from memory), and no efficiency was set against a measured one."}, "notes": ["Strongest means of largest area. Widths aren't calculated, and a narrow line may stand taller.", "Only a few kinds of bond are examined in naming a mode's motion, so it may also stretch others.", "Polar modes are given at their transverse frequencies, with only the Raman area that is scattered within about 15 cm⁻¹ of those. Their longitudinal and oblique waves scatter at other frequencies, and are left out of the lines, the total and the shares.", "Stability away from Γ wasn't calculated.", "The values leave out spin–orbit coupling.", "The remaining notes are on the crystal's structure and ground state.", "The gap in r²SCAN is typically 20 to 30% too narrow, by our tests."], "caution": "Some of these results are doubtful; see the notes after them.", "values": {"lines_allowed_by_symmetry": 33, "strongest_line_cm-1": 174, "strongest_line_percent_of_area": 25, "strongest_line_efficiency_1e-9_per_cm_per_sr": 740, "total_efficiency_1e-9_per_cm_per_sr": 3000, "lines": [{"frequency_cm-1": 129, "symmetry": "A2", "area_percent_of_strongest": "<1", "kinetic_energy_and_motion": "Ir 82%"}, {"frequency_cm-1": 133, "symmetry": "A1", "area_percent_of_strongest": 47, "kinetic_energy_and_motion": "Ir 80%, As 16%"}, {"frequency_cm-1": 133, "symmetry": "B2", "area_percent_of_strongest": 12, "kinetic_energy_and_motion": "Ir 80%, As 16%"}, {"frequency_cm-1": 134, "symmetry": "B1", "area_percent_of_strongest": 4, "kinetic_energy_and_motion": "Ir 81%"}, {"frequency_cm-1": 143, "symmetry": "A2", "area_percent_of_strongest": 10, "kinetic_energy_and_motion": "Ir 84%"}, {"frequency_cm-1": 144, "symmetry": "A2", "area_percent_of_strongest": "<1", "kinetic_energy_and_motion": "Ir 84%"}, {"frequency_cm-1": 172, "symmetry": "B1", "area_percent_of_strongest": 6, "kinetic_energy_and_motion": "Ir 96%"}, {"frequency_cm-1": 173, "symmetry": "B2", "area_percent_of_strongest": 6, "kinetic_energy_and_motion": "Ir 97%"}, {"frequency_cm-1": 174, "symmetry": "A1", "area_percent_of_strongest": 100, "kinetic_energy_and_motion": "Ir 98%"}, {"frequency_cm-1": 218, "symmetry": "A2", "area_percent_of_strongest": "<1", "kinetic_energy_and_motion": "As 76%, Ir 17%"}, {"frequency_cm-1": 222, "symmetry": "A1", "area_percent_of_strongest": 11, "kinetic_energy_and_motion": "As 79%, Ir 18%"}, {"frequency_cm-1": 227, "symmetry": "B2", "area_percent_of_strongest": 2, "kinetic_energy_and_motion": "As 77%, Ir 19%"}, {"frequency_cm-1": 230, "symmetry": "B1", "area_percent_of_strongest": 1, "kinetic_energy_and_motion": "As 74%, Ir 21%"}, {"frequency_cm-1": 256, "symmetry": "A1", "area_percent_of_strongest": 19, "kinetic_energy_and_motion": "As 90%"}, {"frequency_cm-1": 262, "symmetry": "B2", "area_percent_of_strongest": 1, "kinetic_energy_and_motion": "As 93%"}, {"frequency_cm-1": 262, "symmetry": "B1", "area_percent_of_strongest": 3, "kinetic_energy_and_motion": "As 82%, Ir 17%"}, {"frequency_cm-1": 262, "symmetry": "A1", "area_percent_of_strongest": 7, "kinetic_energy_and_motion": "As 80%, Ir 16%"}, {"frequency_cm-1": 263, "symmetry": "A2", "area_percent_of_strongest": "<1", "kinetic_energy_and_motion": "As 86%"}, {"frequency_cm-1": 283, "symmetry": "A2", "area_percent_of_strongest": 2, "kinetic_energy_and_motion": "As 82%"}, {"frequency_cm-1": 285, "symmetry": "B1", "area_percent_of_strongest": 5, "kinetic_energy_and_motion": "As 89%"}, {"frequency_cm-1": 288, "symmetry": "B2", "area_percent_of_strongest": "<1", "kinetic_energy_and_motion": "As 70%, Ir 27%"}, {"frequency_cm-1": 326, "symmetry": "A1", "area_percent_of_strongest": 19, "kinetic_energy_and_motion": "S 90%; stretches Ir–S"}, {"frequency_cm-1": 336, "symmetry": "B2", "area_percent_of_strongest": 6, "kinetic_energy_and_motion": "S 96%; stretches Ir–S"}, {"frequency_cm-1": 336, "symmetry": "B1", "area_percent_of_strongest": "<1", "kinetic_energy_and_motion": "S 89%; stretches Ir–S"}, {"frequency_cm-1": 340, "symmetry": "A1", "area_percent_of_strongest": 35, "kinetic_energy_and_motion": "S 93%; stretches Ir–S"}, {"frequency_cm-1": 342, "symmetry": "A2", "area_percent_of_strongest": 6, "kinetic_energy_and_motion": "S 96%; stretches Ir–S"}, {"frequency_cm-1": 363, "symmetry": "A2", "area_percent_of_strongest": 30, "kinetic_energy_and_motion": "S 94%; stretches Ir–S"}, {"frequency_cm-1": 364, "symmetry": "B1", "area_percent_of_strongest": 30, "kinetic_energy_and_motion": "S 93%; stretches Ir–S"}, {"frequency_cm-1": 367, "symmetry": "B2", "area_percent_of_strongest": 18, "kinetic_energy_and_motion": "S 93%; stretches Ir–S"}, {"frequency_cm-1": 374, "symmetry": "A1", "area_percent_of_strongest": 15, "kinetic_energy_and_motion": "S 93%; stretches As–S"}, {"frequency_cm-1": 392, "symmetry": "A2", "area_percent_of_strongest": 1, "kinetic_energy_and_motion": "S 89%; stretches As–S"}, {"frequency_cm-1": 394, "symmetry": "B2", "area_percent_of_strongest": 9, "kinetic_energy_and_motion": "S 89%; stretches As–S"}, {"frequency_cm-1": 397, "symmetry": "B1", "area_percent_of_strongest": "<1", "kinetic_energy_and_motion": "S 92%; stretches As–S"}], "optical_modes_by_where_symmetry_allows_them": {"Raman": "9A2", "Raman and infrared": "8A1 + 8B1 + 8B2"}, "mean_electronic_permittivity": 13.68}, "structure": {"cell": {"a": 5.811, "b": 5.815, "c": 5.807}, "sites": [["Ir", "4a", 0.0015, 0.2459, 0], ["As", "4a", 0.1167, 0.6336, 0.1162], ["S", "4a", 0.1129, 0.1355, 0.3871]], "relaxed_in": "r²SCAN", "starting_structure": "a calculated one from the Open Quantum Materials Database"}, "ground_state": {"method": "r²SCAN", "program": "dft", "energy_above_hull_meV_per_atom": 0, "magnetic_order": "none"}, "notes_on_the_results": {"notes": ["In the vibration at 174 cm⁻¹, with the largest move of an atom taken as 0.1 Å, the first-order changes of length include +0.02 to +0.10 Å for Ir–S (2.41 to 2.43 Å long) and −0.09 to −0.03 Å for Ir–As (2.44 to 2.45 Å long).", "With a least direct gap of only 2.41 eV in r²SCAN, the Raman strengths are rough, and in our test a gap of 1.2 eV gave ZnO the wrong strongest line. They grow fast as a gap narrows, so any error in the gap shows in them, and a laser of 2.33 eV that is near the real gap, or above it, gives other strengths, by resonance."]}, "run_times": {"this_property": ["r²SCAN DFPT Γ-point phonons, permittivity and Born charges with their ground state (12 atoms, 96 k-points, further k-points of its own for the field's response): 63 s on 16 vCPUs (AMD EPYC).", "r²SCAN DFPT Raman tensors and χ⁽²⁾ with their ground state (12 atoms, 4×4×4 k-mesh, 6×6×6 k-mesh for the density and further k-points of its own for the field's response): 77 s on 16 vCPUs (AMD EPYC).", "Together these used 37 vCPU-minutes."]}}